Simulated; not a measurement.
{"formula": "Ni2CuGa", "space_group": "P4/mmm", "property": "electric field gradients and quadrupole couplings", "method": {"name": "r²SCAN", "program": "our DFT code", "known_error": "In our tests on 74 crystals, 83 quadrupole couplings of various elements lay typically 10% from the measured ones, and within 25% four times in five, though small ones can be far off."}, "notes": ["The gradients are for atoms at rest. Vzz is the tensor's principal value of largest size. A coupling is the size of eQVzz/h, for the isotope's tabulated quadrupole moment Q (Stone, IAEA, INDC(NDS)-0833, 2021).", "The gradient at Ni is less sure than the known error says. In our repeats of gradients over 0.3 × 10²¹ V/m² that passed our other checks, our DFT code's and VASP's sizes differed by over a quarter at 17 of 48 sites of Ni and 12 of 44 of Ir, against 4% of all others."], "caution": "Some of these results are doubtful; see the notes after them.", "values": {"sites": {"Ni": {"Vzz_1e21_V_per_m2": -4.34, "asymmetry": 0.16, "isotope": "61Ni", "quadrupole_coupling_size_MHz": 17.0, "highest_NQR_line_MHz": 8.54}, "Cu": {"Vzz_1e21_V_per_m2": -3.41, "asymmetry": 0.0, "Vzz_axis": "along c", "isotope": "63Cu", "quadrupole_coupling_size_MHz": 18.1, "highest_NQR_line_MHz": 9.06}, "Ga": {"Vzz_1e21_V_per_m2": -0.47, "asymmetry": 0.0, "isotope": "69Ga", "quadrupole_coupling_size_MHz": 1.93, "highest_NQR_line_MHz": 0.966}}}, "structure": {"cell": {"a": 3.672, "c": 3.355}, "sites": [["Ni", "2e", 0, 0.5, 0.5], ["Cu", "1a", 0, 0, 0], ["Ga", "1c", 0.5, 0.5, 0]], "relaxed_in": "r²SCAN", "starting_structure": "a calculated one from the Open Quantum Materials Database"}, "ground_state": {"method": "r²SCAN", "program": "our DFT code", "energy_above_hull_meV_per_atom": 0, "magnetic_order": "none"}, "notes_on_the_results": {"notes": ["By Löwdin's projections, Cu's d orbitals hold 9.71 electrons, and dxy + dx²−y² − (dxz + dyz)/2 − dz² is −0.02, with z along the axis of Vzz. These counts move charge from anions to cations, so they compare only between sites with like neighbours, and to about 0.03 electron. A positive imbalance makes Vzz more positive, but uneven p orbitals, which aren't counted, often outweigh it.", "At Ni and Ga, a coarser mesh of k-points may change the gradient by up to a quarter, or by 0.04 × 10²¹ V/m² where it is small."]}, "run_times": {"this_property": ["Our DFT code, r²SCAN single point with electric field gradients (4 atoms, 21,600 k-points): 20 s on 16 vCPUs (AMD EPYC).", "Our DFT code, r²SCAN single point with electric field gradients (4 atoms, 8,228 k-points): 29 s on 4 vCPUs (AMD EPYC).", "Our DFT code, r²SCAN single point (4 atoms, 4,536 k-points): 28 s on 4 vCPUs (AMD EPYC).", "Together these used 9.1 vCPU-minutes."]}}